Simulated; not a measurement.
{"formula": "EuRh3B2", "space_group": "P6/mmm", "property": "magnetic ground state among collinear orders", "method": {"name": "r²SCAN", "program": "dft", "known_error": "On compounds whose moments are Eu's in our tests, it told rightly whether a magnet has a net moment or is an antiferromagnet in 40 of 65, gave a net moment to 25 of the 51 antiferromagnets, and gave moments to all 6 that have no magnetic order. Its competing phases and elements may have used one too. Put on one zero, their energies agreed within 0.13 meV per atom in nine of ten, but about one magnetic run in fifty ended in another state."}, "notes": ["The moments are spins alone, and a site's is that within a sphere whose radius is about 0.4 of its atom's shortest bond.", "The polarisation is averaged over about 0.1 eV.", "Eu's filled 4f levels lie too high, and can add states of one spin at the Fermi level, so the polarisation may be far too large.", "r²SCAN puts Eu's filled 4f levels too high, which narrows the gap of a compound of divalent Eu or closes it, and its volume can be 5% too small. It also binds trivalent Eu too weakly, by about 0.6 eV for each Eu atom beyond its usual error, in our test against measurement.", "r²SCAN can choose the wrong magnetic order in a metal."], "caution": "Some of these results are doubtful; see the notes after them.", "structure": {"cell": {"a": 5.609, "c": 2.929}, "sites": [["Eu", "1a", 0, 0, 0], ["Rh", "3g", 0.5, 0, 0.5], ["B", "2c", "1/3", "2/3", 0]], "relaxed_in": "r²SCAN", "starting_structure": "a measured one from the Crystallography Open Database"}, "values": {"magnetic_order": "ferromagnetic", "kind_of_order_is_decided_in_this_method": true, "net_moment_μB_per_formula_unit": 6.94, "magnetisation_T": 1.01, "site_moments_μB": {"Eu": 6.74}, "spin_polarisation_at_fermi_level_percent": 41, "list_of_orders": [{"order": "parallel spins", "energy_meV_per_magnetic_atom": 0}, {"order": "spins opposed in none of the Eu–Eu pairs at 2.93 Å and 2/3 at 5.61 Å", "energy_meV_per_magnetic_atom": 10.4}, {"order": "spins opposed in half of the Eu–Eu pairs at 2.93 Å and none at 5.61 Å", "energy_meV_per_magnetic_atom": 27}, {"order": "spins opposed in half of the Eu–Eu pairs at 2.93 Å and 2/3 at 5.61 Å", "energy_meV_per_magnetic_atom": 34}, {"order": "spins opposed in all of the Eu–Eu pairs at 2.93 Å and 2/3 at 5.61 Å", "energy_meV_per_magnetic_atom": 46}]}, "measured": ["Measured on EuRh3B2 (phase not stated): saturation moment per atom 0.0933 μB (ground state)."], "ground_state": {"method": "r²SCAN", "program": "dft", "energy_above_hull_meV_per_atom": 0}, "notes_on_the_results": {"notes": ["By their coarse meshes of k-points, the list's energies can be several meV off.", "This is the lowest state found from six collinear starts. The list's distances and energies, per Eu, are from rougher runs with fewer k-points, on the structure relaxed from parallel spins. With the full k-points, and relaxed only where that promised a gain, the best other state lies 11.1 meV per Eu higher. The list leaves out further states, from +47 up."]}}